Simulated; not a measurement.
{"material": "Au(001) on TaSi₂(0001) (C40 structure)", "family": "metal films on silicides and a germanide", "design": {"metal": "Au(001)", "substrate": "TaSi2(0001)"}, "interface": "Au(001) on TaSi₂(0001) (C40 structure)", "metal_structure": "fcc", "model": "A clean film on a clean face, at 0 K. It is strained to a common cell with at least six of its atoms to a layer, and never to a smaller one or a multiple of that, even where the two lattices match, so it usually meets the face at many different sites. The work of adhesion is the work to part them, or twice the metal's surface energy if that is less. The contact angle follows from it by the Young–Dupré equation.", "method": "r²SCAN+rVV10 with PAW at 450 eV, in the DFT code. The learned potential PET-MAD searched for the face's reconstruction and the film's placing, and DFT relaxed the lowest that it found, with the ceramic's lower half held and the film's outer layers rigid. There is no dipole correction. Each material's crystal and surface energy, and an insulator's band edges, were calculated once beforehand, and aren't among this design's timed runs.", "check_against_measurements": {"summary": "No measurement of wetting was found for these crystals, so the values are unchecked. On insulating oxides and halides, the same method's changes were 0.73 J/m² off, against 0.84 for predicting none.", "properties": {}}, "work_of_adhesion_J_per_m2": 2.79, "work_to_part_J_per_m2": 2.95, "work_to_part_before_sides_relax_J_per_m2": 3.24, "work_to_part_by_PET_MAD_J_per_m2": 2.34, "given_back_as_sides_relax_J_per_m2": {"film": 0.18, "ceramic": 0.11}, "contact_angle_degrees": 0, "metal_surface_energy_J_per_m2": 1.39, "ceramic_surface_energy_mean_of_both_faces_J_per_m2": 2.76, "first_layer_above_highest_ceramic_atom_angstrom": 2.2, "first_layer_to_nearest_ceramic_atom": {"Au–Ta": {"least_angstrom": 2.72, "mean_angstrom": 2.95, "film_atoms": 12, "film_atoms_near_the_least": 9, "near_means_within_angstrom": 0.35}, "Au–Si": {"least_angstrom": 2.42, "mean_angstrom": 2.66, "film_atoms": 12, "film_atoms_near_the_least": 10, "near_means_within_angstrom": 0.35}}, "in_the_top_angstrom_of_a_cell_of_the_bare_face": "2 Si and 1 Ta", "area_angstrom2": 98.4, "film_principal_strains": [0.0068, -0.0312], "angle_as_laid_between_film_shortest_in_plane_bond_and_face_shortest_repeat_degrees": 13.9, "k_mesh": [3, 2, 1], "crystals": ["TaSi₂ is indexed in P6422, with a = 4.767 Å, c = 6.556 Å, as DFT relaxed it. It started from the Crystallography Open Database's entry 1532207, which PET-MAD relaxed first."], "structure_relaxed_by_PET_MAD": {"cell_angstrom": [[-7.15, -4.128, 0.0], [2.383, -12.384, 0.0], [0.0, 0.0, 30.732]], "elements": ["Ta", "Ta", "Ta", "Ta", "Ta", "Si", "Si", "Si", "Si", "Si", "Si", "Si", "Si", "Si", "Si", "Ta", "Ta", "Ta", "Ta", "Ta", "Si", "Si", "Si", "Si", "Si", "Si", "Si", "Si", "Si", "Si", "Ta", "Ta", "Ta", "Ta", "Ta", "Si", "Si", "Si", "Si", "Si", "Si", "Si", "Si", "Si", "Si", "Ta", "Ta", "Ta", "Ta", "Ta", "Si", "Si", "Si", "Si", "Si", "Si", "Si", "Si", "Si", "Si", "Ta", "Ta", "Ta", "Ta", "Ta", "Si", "Si", "Si", "Si", "Si", "Si", "Si", "Si", "Si", "Si", "Ta", "Ta", "Ta", "Ta", "Ta", "Si", "Si", "Si", "Si", "Si", "Si", "Si", "Si", "Si", "Si", "Au", "Au", "Au", "Au", "Au", "Au", "Au", "Au", "Au", "Au", "Au", "Au", "Au", "Au", "Au", "Au", "Au", "Au", "Au", "Au", "Au", "Au", "Au", "Au", "Au", "Au", "Au", "Au", "Au", "Au", "Au", "Au", "Au", "Au", "Au", "Au", "Au", "Au", "Au", "Au", "Au", "Au", "Au", "Au", "Au", "Au", "Au", "Au"], "positions_angstrom": [[0.001, -12.383, 5.676], [-2.382, -8.255, 5.676], [-4.765, -12.383, 5.676], [0.001, -4.127, 5.676], [-4.765, -4.127, 5.676], [-2.362, -10.972, 5.501], [-4.745, -6.844, 5.501], [0.022, -6.844, 5.501], [-2.362, -2.716, 5.501], [-4.745, -15.1, 5.501], [-0.019, -9.668, 5.5], [-2.402, -5.54, 5.5], [-4.785, -9.668, 5.5], [-0.019, -1.412, 5.5], [-2.402, -13.796, 5.5], [-3.574, -10.32, 7.782], [-5.958, -6.192, 7.782], [-1.191, -6.192, 7.782], [-3.574, -2.064, 7.782], [1.192, -10.32, 7.782], [-1.122, -8.901, 7.76], [-3.506, -4.773, 7.76], [-5.889, -8.901, 7.76], [1.261, -13.029, 7.76], [-3.506, -13.029, 7.76], [-1.26, -11.739, 7.76], [-3.643, -7.611, 7.76], [1.124, -7.611, 7.76], [-1.26, -3.483, 7.76], [-6.026, -3.483, 7.76], [-1.192, -10.32, 9.962], [-3.575, -6.192, 9.962], [1.192, -6.192, 9.962], [-1.192, -2.064, 9.962], [-3.575, -14.448, 9.962], [1.249, -11.729, 9.962], [-1.134, -7.601, 9.962], [-3.518, -11.729, 9.962], [-5.901, -7.601, 9.962], [-3.518, -3.473, 9.962], [-3.632, -8.911, 9.962], [-6.015, -4.783, 9.962], [-1.249, -4.783, 9.962], [-1.249, -13.039, 9.962], [1.134, -8.911, 9.962], [-0.006, -12.386, 12.147], [-2.385, -8.259, 12.157], [-4.772, -12.384, 12.155], [0.002, -4.134, 12.156], [-4.764, -4.132, 12.147], [-2.389, -11.066, 12.16], [-4.756, -6.951, 12.148], [-0.007, -6.937, 12.159], [-2.383, -2.818, 12.149], [-4.77, -15.194, 12.134], [-0.01, -9.568, 12.148], [-2.377, -5.451, 12.161], [-4.759, -9.581, 12.16], [0.004, -1.325, 12.135], [-2.383, -13.699, 12.15], [-3.568, -10.319, 14.373], [-5.955, -6.196, 14.304], [-1.199, -6.2, 14.373], [-1.192, -14.452, 14.347], [1.188, -10.322, 14.303], [-1.129, -8.909, 14.337], [-3.514, -4.778, 14.328], [-5.883, -8.931, 14.332], [-1.111, -0.671, 14.285], [-3.506, -13.038, 14.322], [-1.252, -11.738, 14.329], [-3.636, -7.607, 14.34], [1.117, -7.585, 14.332], [-1.261, -3.477, 14.325], [-3.654, -15.845, 14.288], [-1.136, -10.358, 16.473], [-3.632, -6.161, 16.473], [-5.956, -10.326, 16.517], [-1.08, -2.083, 16.446], [-3.685, -14.433, 16.446], [1.239, -11.794, 16.493], [-1.234, -7.664, 16.582], [-3.69, -11.783, 16.52], [-5.898, -7.633, 16.508], [-3.842, -3.478, 16.517], [-3.531, -8.855, 16.588], [-6.002, -4.725, 16.5], [-1.062, -4.738, 16.52], [-0.921, -13.043, 16.514], [1.135, -8.885, 16.508], [-7.726, -11.332, 18.914], [-6.892, -8.681, 18.815], [-6.063, -5.955, 18.641], [-6.614, -17.612, 18.912], [-5.838, -14.696, 18.636], [-4.996, -11.977, 18.813], [-4.165, -9.324, 18.922], [-10.458, -10.758, 19.112], [-9.64, -8.08, 18.48], [-2.886, -15.428, 18.901], [-9.4, -16.699, 18.484], [-8.583, -14.024, 19.115], [-9.509, -12.388, 21.174], [-8.718, -9.553, 21.05], [-7.92, -6.87, 20.942], [-8.321, -18.583, 20.995], [-7.496, -15.871, 21.013], [-6.669, -13.098, 21.051], [-5.939, -10.326, 21.056], [-5.2, -7.554, 21.055], [-4.378, -4.777, 21.01], [-4.746, -16.516, 20.914], [-3.947, -13.781, 20.937], [-3.158, -11.098, 21.054], [-7.718, -11.357, 23.182], [-6.924, -8.605, 23.182], [-6.129, -5.853, 23.182], [-6.526, -17.549, 23.182], [-5.732, -14.797, 23.182], [-4.938, -12.045, 23.182], [-4.143, -9.293, 23.182], [-10.499, -10.669, 23.182], [-9.704, -7.917, 23.182], [-2.952, -15.485, 23.182], [-9.307, -16.861, 23.182], [-8.513, -14.109, 23.182], [-9.506, -12.389, 25.232], [-8.711, -9.637, 25.232], [-7.917, -6.885, 25.232], [-8.314, -18.581, 25.232], [-7.52, -15.829, 25.232], [-6.725, -13.077, 25.232], [-5.931, -10.325, 25.232], [-5.136, -7.573, 25.232], [-4.342, -4.821, 25.232], [-4.739, -16.517, 25.232], [-3.945, -13.765, 25.232], [-3.15, -11.013, 25.232]]}, "structure_relaxed_by_DFT": {"cell_angstrom": [[-7.15, -4.128, 0.0], [2.383, -12.384, 0.0], [0.0, 0.0, 30.732]], "elements": ["Ta", "Ta", "Ta", "Ta", "Ta", "Si", "Si", "Si", "Si", "Si", "Si", "Si", "Si", "Si", "Si", "Ta", "Ta", "Ta", "Ta", "Ta", "Si", "Si", "Si", "Si", "Si", "Si", "Si", "Si", "Si", "Si", "Ta", "Ta", "Ta", "Ta", "Ta", "Si", "Si", "Si", "Si", "Si", "Si", "Si", "Si", "Si", "Si", "Ta", "Ta", "Ta", "Ta", "Ta", "Si", "Si", "Si", "Si", "Si", "Si", "Si", "Si", "Si", "Si", "Ta", "Ta", "Ta", "Ta", "Ta", "Si", "Si", "Si", "Si", "Si", "Si", "Si", "Si", "Si", "Si", "Ta", "Ta", "Ta", "Ta", "Ta", "Si", "Si", "Si", "Si", "Si", "Si", "Si", "Si", "Si", "Si", "Au", "Au", "Au", "Au", "Au", "Au", "Au", "Au", "Au", "Au", "Au", "Au", "Au", "Au", "Au", "Au", "Au", "Au", "Au", "Au", "Au", "Au", "Au", "Au", "Au", "Au", "Au", "Au", "Au", "Au", "Au", "Au", "Au", "Au", "Au", "Au", "Au", "Au", "Au", "Au", "Au", "Au", "Au", "Au", "Au", "Au", "Au", "Au"], "positions_angstrom": [[0.001, -12.383, 5.676], [-2.382, -8.255, 5.676], [-4.765, -12.383, 5.676], [0.001, -4.127, 5.676], [-4.765, -4.127, 5.676], [-2.362, -10.972, 5.501], [-4.745, -6.844, 5.501], [0.022, -6.844, 5.501], [-2.362, -2.716, 5.501], [-4.745, -15.1, 5.501], [-0.019, -9.668, 5.5], [-2.402, -5.54, 5.5], [-4.785, -9.668, 5.5], [-0.019, -1.412, 5.5], [-2.402, -13.796, 5.5], [-3.574, -10.32, 7.782], [-5.958, -6.192, 7.782], [-1.191, -6.192, 7.782], [-3.574, -2.064, 7.782], [1.192, -10.32, 7.782], [-1.122, -8.901, 7.76], [-3.506, -4.773, 7.76], [-5.889, -8.901, 7.76], [1.261, -13.029, 7.76], [-3.506, -13.029, 7.76], [-1.26, -11.739, 7.76], [-3.643, -7.611, 7.76], [1.124, -7.611, 7.76], [-1.26, -3.483, 7.76], [-6.026, -3.483, 7.76], [-1.192, -10.32, 9.962], [-3.575, -6.192, 9.962], [1.192, -6.192, 9.962], [-1.192, -2.064, 9.962], [-3.575, -14.448, 9.962], [1.249, -11.729, 9.962], [-1.134, -7.601, 9.962], [-3.518, -11.729, 9.962], [-5.901, -7.601, 9.962], [-3.518, -3.473, 9.962], [-3.632, -8.911, 9.962], [-6.015, -4.783, 9.962], [-1.249, -4.783, 9.962], [-1.249, -13.039, 9.962], [1.134, -8.911, 9.962], [-0.003, -12.378, 12.148], [-2.381, -8.256, 12.149], [-4.766, -12.384, 12.161], [0.005, -4.128, 12.16], [-4.758, -4.135, 12.148], [-2.385, -11.064, 12.163], [-4.752, -6.955, 12.142], [0.006, -6.935, 12.171], [-2.38, -2.811, 12.158], [-4.756, -15.202, 12.137], [-0.01, -9.558, 12.142], [-2.377, -5.449, 12.163], [-4.769, -9.578, 12.17], [-0.006, -1.311, 12.137], [-2.382, -13.702, 12.157], [-3.564, -10.313, 14.394], [-5.948, -6.181, 14.292], [-1.195, -6.2, 14.394], [-1.187, -14.447, 14.379], [1.189, -10.331, 14.293], [-1.121, -8.926, 14.333], [-3.48, -4.77, 14.341], [-5.876, -8.913, 14.364], [-1.108, -0.674, 14.309], [-3.484, -13.046, 14.339], [-1.279, -11.741, 14.341], [-3.639, -7.587, 14.333], [1.116, -7.599, 14.364], [-1.274, -3.467, 14.338], [-3.649, -15.836, 14.308], [-1.112, -10.367, 16.454], [-3.643, -6.145, 16.454], [-5.953, -10.32, 16.55], [-1.045, -2.095, 16.474], [-3.71, -14.418, 16.475], [1.271, -11.747, 16.508], [-1.209, -7.703, 16.592], [-3.825, -11.799, 16.52], [-5.862, -7.571, 16.543], [-3.926, -3.489, 16.57], [-3.548, -8.81, 16.591], [-6.023, -4.764, 16.504], [-0.93, -4.713, 16.522], [-0.819, -13.022, 16.571], [1.107, -8.94, 16.543], [-7.777, -11.288, 18.89], [-6.832, -8.642, 18.825], [-6.108, -5.897, 18.687], [-6.802, -17.686, 18.885], [-5.78, -14.75, 18.693], [-5.069, -12.003, 18.823], [-4.118, -9.359, 18.888], [-10.496, -10.741, 19.114], [-9.58, -8.191, 18.378], [-2.714, -15.338, 18.888], [-9.473, -16.577, 18.372], [-8.543, -14.036, 19.117], [-9.521, -12.388, 21.116], [-8.722, -9.521, 20.989], [-7.923, -6.841, 20.863], [-8.33, -18.581, 21.056], [-7.501, -15.867, 20.959], [-6.695, -13.077, 21.006], [-5.943, -10.323, 21.002], [-5.198, -7.569, 21.004], [-4.389, -4.783, 20.956], [-4.753, -16.516, 20.784], [-3.971, -13.804, 20.866], [-3.167, -11.128, 20.987], [-7.733, -11.357, 23.069], [-6.939, -8.605, 23.069], [-6.144, -5.853, 23.069], [-6.541, -17.549, 23.069], [-5.747, -14.797, 23.069], [-4.952, -12.045, 23.069], [-4.158, -9.293, 23.069], [-10.514, -10.669, 23.069], [-9.719, -7.917, 23.069], [-2.966, -15.485, 23.069], [-9.322, -16.861, 23.069], [-8.528, -14.109, 23.069], [-9.521, -12.389, 25.119], [-8.726, -9.637, 25.119], [-7.932, -6.885, 25.119], [-8.329, -18.581, 25.119], [-7.534, -15.829, 25.119], [-6.74, -13.077, 25.119], [-5.946, -10.325, 25.119], [-5.151, -7.573, 25.119], [-4.357, -4.821, 25.119], [-4.754, -16.517, 25.119], [-3.96, -13.765, 25.119], [-3.165, -11.013, 25.119]]}, "work_of_adhesion_is_capped": "The calculated work to part is larger than the metal's own work of cohesion, so the work of adhesion is the latter. The work to part is the interface's, and a margin of under about 0.1 J/m² doesn't settle which would break first.", "run_times": ["search of a film's placings with PET-MAD (138 atoms): 84 s on 16 vCPUs (AMD EPYC).", "r²SCAN+rVV10 relaxation of a slab, 5 runs (48 to 138 atoms): 34 to 388 s each on 16 vCPUs (AMD EPYC, Intel Xeon)."]}